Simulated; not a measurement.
{"formula": "Hf2RhGe2", "space_group": "P4/mbm", "property": "orbital make-up of the electronic states", "method": {"name": "r²SCAN, with Löwdin's projections of the states", "program": "our DFT code", "known_error": "In our tests on 61 crystals, our DFT code and VASP agreed within 0.05 eV on a centre and 1 point on a share nine times in ten, but another choice of orbitals often changes a share by 10 to 60% of itself, and typically moves a centre by 0.1 eV, or by 0.3 for an early metal's d and 0.7 for a metal's p."}, "notes": ["Our DFT code projects the states on free atoms' orbitals, made orthogonal by Löwdin's method, and our own script averages over energy, so counts and shares are approximate.", "A shell's centre is the mean energy of the middle 80% of its filled states, over all its element's atoms, and its marks are the means around their 10% and 90% points. Its count includes its share of the bonds, so a formally empty shell has one too.", "Energies are from the Fermi level, and states are counted down to −12 eV, or −17 for Hf 5d, Ge 4s and Ge 4p. A shell may have gaps between its marks, so its centre is a mean and needn't be a level. Weight in a distant band can pull a mark far out, and the centre too.", "Densities of states are of both spins, and are converged to about 5%, except beside narrow peaks and in dips. Those at the Fermi level are averaged over about 0.1 eV, so beside a steep edge they take in its tail.", "The rest of the states lies in shells that aren't named, such as most elements' outer s, or in no orbital, as between the atoms. Most metals' empty p shells aren't projected on, so their neighbours' counts and shares take in part of that weight.", "These states are calculated without spin–orbit coupling, which would split Hf 5d."], "values": {"filled_shells": {"Hf 5d": {"electrons_per_atom": 3.1, "centre_eV": -2.79, "lower_mark_eV": -7.5, "upper_mark_eV": -0.5}, "Rh 4d": {"electrons_per_atom": 8.3, "centre_eV": -3.11, "lower_mark_eV": -5.1, "upper_mark_eV": -1.4}, "Ge 4s": {"electrons_per_atom": 1.2, "centre_eV": -9.98, "lower_mark_eV": -12.0, "upper_mark_eV": -5.8}, "Ge 4p": {"electrons_per_atom": 2.9, "centre_eV": -4.19, "lower_mark_eV": -7.5, "upper_mark_eV": -1.9}}, "states_at_the_fermi_level_per_eV_per_atom": 0.4, "mean_states_per_eV_per_atom_in_ranges_from_the_fermi_level": {"−1.5 to 0 eV": 0.43, "−0.3 to 0 eV": 0.44, "0 to 0.3 eV": 0.33, "0 to 1.5 eV": 0.49}, "shares_at_the_fermi_level_percent": {"Hf 5d": 57, "Rh 4d": 27, "Ge 4p": 10, "Ge 4s": 2, "the rest": 5}, "states_at_the_fermi_level_per_eV_per_atom_of_its_element": {"Hf 5d": 0.57, "Rh 4d": 0.54, "Ge 4s": 0.015, "Ge 4p": 0.096}}, "structure": {"cell": {"a": 6.406, "c": 4.158}, "sites": [["Hf", "4g", 0.1685, 0.6685, 0], ["Rh", "2b", 0, 0, 0.5], ["Ge", "4h", 0.3615, 0.8615, 0.5]], "relaxed_in": "r²SCAN", "starting_structure": "a calculated one from the Alexandria database"}, "ground_state": {"method": "r²SCAN", "program": "our DFT code", "energy_above_hull_meV_per_atom": 33, "magnetic_order": "none"}, "notes_on_the_results": {"notes": ["Within 1.5 eV of the Fermi level the density of states, per eV and atom and averaged over about 0.1 eV, is highest (0.67) at +0.70 eV. Within 1.5 eV of the Fermi level it is lowest (0.31) at +0.45 eV."]}, "run_times": {"this_property": ["Our DFT code, r²SCAN single point with density of states (10 atoms, 324 k-points, 1,600-point k-mesh for the density of states): 20 s on 16 vCPUs (AMD EPYC)."]}}